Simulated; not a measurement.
{"formula": "Nb2Ni3Ge", "space_group": "P6_3/mmc", "property": "electric field gradients and quadrupole couplings", "method": {"name": "r²SCAN", "program": "our DFT code", "known_error": "In our tests on 74 crystals, none a known magnet or with a U, 83 quadrupole couplings lay typically 10% from the measured ones, but small ones can be far off, and in four salts with nearly degenerate d orbitals Fe's Mössbauer splittings were mostly 1.6 to 3 times too large."}, "notes": ["The gradients are for atoms at rest. Vzz is the tensor's principal value of largest size. A coupling is the size of eQVzz/h, for the isotope's tabulated quadrupole moment Q (Stone, IAEA, INDC(NDS)-0833, 2021).", "The gradient at Ni is less sure than the known error says. In our repeats of gradients over 0.3 × 10²¹ V/m² that passed our other checks, our DFT code's and VASP's sizes differed by over a quarter at 17 of 48 sites of Ni and 12 of 44 of Ir, against 4% of all others.", "The gradients are those of the magnetic state, whose order, uneven filling of the orbitals or slight distortion can give a site a gradient or an asymmetry that the structure's symmetry forbids. Where it makes a site's atoms differ, the largest is given. An NQR line leaves out the hyperfine field of that order, which would split it.", "The remaining notes are on the crystal's structure and ground state.", "r²SCAN can give a metal moments that are too large, or that the real one lacks, and can choose the wrong order."], "caution": "Some of these results are doubtful; see the notes after them.", "structure": {"cell": {"a": 4.885, "c": 7.726}, "sites": [["Nb", "4f", "1/3", "2/3", 0.0642], ["Ni", "6h", 0.8293, 0.6586, 0.25], ["Ge", "2a", 0, 0, 0]], "relaxed_in": "r²SCAN", "starting_structure": "a calculated one from the Materials Project"}, "values": {"sites": {"Nb": {"Vzz_1e21_V_per_m2": -1.14, "asymmetry": 0.0, "Vzz_axis": "along c (towards a neighbouring Nb)", "isotope": "93Nb", "quadrupole_coupling_size_MHz": 8.81, "highest_NQR_line_MHz": 1.47}, "Ni": {"Vzz_1e21_V_per_m2": -0.53, "asymmetry": 0.82, "isotope": "61Ni", "quadrupole_coupling_size_MHz": 2.08, "highest_NQR_line_MHz": 1.15}, "Ge": {"Vzz_1e21_V_per_m2": -1.09, "asymmetry": 0.0, "isotope": "73Ge", "quadrupole_coupling_size_MHz": 5.19, "highest_NQR_line_MHz": 0.864}}}, "ground_state": {"method": "r²SCAN", "program": "our DFT code", "energy_above_hull_meV_per_atom": 26, "magnetic_order": "ferromagnetic"}, "notes_on_the_results": {"notes": ["By Löwdin's projections, Nb's d orbitals hold 4.38 electrons, and dxy + dx²−y² − (dxz + dyz)/2 − dz² is −0.03, with z along the axis of Vzz. These counts move charge from anions to cations, so they compare only between sites with like neighbours, and to about 0.03 electron. A positive imbalance makes Vzz more positive, but uneven p orbitals, which aren't counted, often outweigh it.", "At Ni and Ge, a coarser mesh of k-points may change the gradient by up to a quarter, or by 0.04 × 10²¹ V/m² where it is small.", "Where the asymmetry is near 1, Vzz's sign and axis say little."]}, "run_times": {"this_property": ["Our DFT code, r²SCAN single point with electric field gradients, 2 runs (12 atoms, spin-polarised): 31 s (700 k-points) and 42 s (1,521 k-points) on 16 vCPUs (AMD EPYC).", "Our DFT code, r²SCAN single point (12 atoms, 700 k-points, spin-polarised): 28 s on 16 vCPUs (AMD EPYC).", "Together these used 27 vCPU-minutes."]}}